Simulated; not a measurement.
{"formula": "IrAl3", "space_group": "Cmcm", "property": "Bader charges", "method": {"name": "r²SCAN, with Bader's analysis of the density", "program": "our DFT code", "known_error": "In our tests on over 100 crystals, our DFT code's and VASP's mean charges of an element differed by 0.01 e in the median, and by about 0.3 e at most, in perchlorates, where our DFT code's match a calculation with all the electrons."}, "notes": ["Sites are numbered by element in the order of the structure's list, and are given only where an element's atoms differ by 0.05 e or more.", "A Bader charge is not an oxidation state: in a salt it's usually smaller, and in an alloy it also counts how the atoms share the space.", "Our own script averages the atoms' charges, and gives any maximum of the density on a bond between two like atoms of a non-metal or metalloid to those atoms.", "Electrons between the atoms, as in an electride, count as an atom's unless the density has a maximum there.", "The values leave out spin–orbit coupling."], "caution": "The crystal's structure or ground state is in some doubt; see the notes after the results.", "values": {"mean_charges_e": {"Ir": -4.39, "Al": 1.46}, "charges_of_unlike_sites_e": {"Al1": 1.71, "Al2": 1.34}, "mean_basin_volumes_Å3": {"Ir": 33.5, "Al": 8.7}}, "structure": {"cell": {"a": 2.99, "b": 9.481, "c": 8.42}, "sites": [["Ir", "4c", 0, 0.2398, 0.25], ["Al", "4c", 0, 0.9621, 0.25], ["Al", "8f", 0, 0.3654, 0.5323]], "relaxed_in": "r²SCAN", "starting_structure": "a calculated one from the Alexandria database"}, "ground_state": {"method": "r²SCAN", "program": "our DFT code", "energy_above_hull_meV_per_atom": 69, "magnetic_order": "none"}, "notes_on_the_results": {"notes": ["The remaining notes are on the crystal's structure and ground state.", "The crystal lies 69 meV per atom above another structure of this formula, one from the Materials Project in space group P6_3/mmc."]}, "run_times": {"this_property": ["Our DFT code, r²SCAN single point with Bader charges (8 atoms, 800 k-points): 39 s on 4 vCPUs (Intel Xeon)."]}}